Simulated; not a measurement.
{"formula": "Mg5HfIn6", "space_group": "Immm", "property": "Bader charges", "method": {"name": "r²SCAN, with Bader's analysis of the density", "program": "our DFT code", "known_error": "In our tests on over 100 crystals, our DFT code's and VASP's mean charges of an element differed by 0.01 e in the median, and by about 0.3 e at most, in perchlorates, where our DFT code's match a calculation with all the electrons."}, "notes": ["Sites are numbered by element in the order of the structure's list, and are given only where an element's atoms differ by 0.05 e or more.", "A Bader charge is not an oxidation state: in a salt it's usually smaller, and in an alloy it also counts how the atoms share the space.", "Our own script averages the atoms' charges, and gives any maximum of the density on a bond between two like atoms of a non-metal or metalloid to those atoms.", "Electrons between the atoms, as in an electride, count as an atom's unless the density has a maximum there.", "The values leave out spin–orbit coupling."], "structure": {"cell": {"a": 4.471, "b": 8.799, "c": 13.495}, "sites": [["Mg", "2a", 0, 0, 0], ["Mg", "4i", 0, 0, 0.3309], ["Mg", "4j", 0.5, 0, 0.1634], ["Hf", "2d", 0.5, 0, 0.5], ["In", "4h", 0, 0.2435, 0.5], ["In", "8l", 0, 0.2549, 0.1664]], "relaxed_in": "r²SCAN", "starting_structure": "a calculated one from the Alexandria database"}, "values": {"mean_charges_e": {"Mg": 1.44, "Hf": 0.7, "In": -1.32}, "charges_of_unlike_sites_e": {"Mg1": 1.44, "Mg2": 1.48, "Mg3": 1.41, "In1": -1.24, "In2": -1.36}, "mean_basin_volumes_Å3": {"Mg": 7.8, "Hf": 21.6, "In": 34.1}}, "ground_state": {"method": "r²SCAN", "program": "our DFT code", "energy_above_hull_meV_per_atom": 27, "magnetic_order": "none"}, "run_times": {"this_property": ["Our DFT code, r²SCAN single point with Bader charges (12 atoms, 324 k-points): 40 s on 4 vCPUs (AMD EPYC)."]}}